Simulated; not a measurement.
{"material": "amorphous SiO₂/largely crystalline HfO₂ with an oxide layer of 75% V and 25% Tc", "family": "dipole layers between amorphous silica and largely crystalline hafnia", "design": {"dopant": "Tc", "codopant": "V", "share": 75}, "added_cations_1e14_per_cm2": {"Tc": 1.81, "V": 5.44}, "method": "Learned potentials made this structure. NEP89 quenched the two films, and PET-MAD relaxed them, and then, with every mass set to 25 u, melted the middle of the stack at 5000 K, held it at 3200 K for 4.5 ps, cooled it to 1400 K in 9 ps and then to 100 K, and relaxed it. r²SCAN at 500 eV (PAW, Γ point, dipole correction) then relaxed it for up to 12 steps, towards 0.12 eV/Å. Atoms tagged 0 stayed where the potentials put them, and those tagged 2 moved as one body. The undoped stacks' and crystalline oxides' values were calculated beforehand in the DFT code, with the same PAW files. A threshold shift is the vacuum step of a blank, which is the same stack with a layer of HfO₂, less this stack's. In trials with Tc alone, no chain of bonds joined the silica to the hafnia in 8 of 11 cells. The shift of such a cell is that of two separate faces with the oxide between them, and not of a bonded gate stack.", "check_against_measurements": "This method missed its check: for six elements, differences between mean shifts were 0.32 V off, where 0.25 was allowed and predicting no change gives 0.44. That supports a large change's direction, and not its size. The other quantities are unchecked. No measured shift was compared for Tc. No measured shift was compared for V.", "limits": "There is no silicon channel, gate metal or fixed charge, and the layer was put at the interface by hand. The potentials have no explicit long-range electrostatics. PET-MAD's energies favour large dipoles more than r²SCAN's do, so it probably exaggerates differences between layers. The slab's free faces can set its gap. The melt's height is fixed by an assumed volume for each oxide, which the added thickness mostly repeats.", "note": "This is one small glass. Its step scatters from glass to glass by 0.6 to 1.2 V, depending on the layer, so only the mean of many is a prediction. A state's shares are as the DFT code divides it among the atoms, and another division would give other shares.", "zero_of_the_shifts": "The blank only adds HfO₂ to HfO₂, which should shift nothing, yet its vacuum step lies 0.26 ± 0.05 V from that of the stack with no layer, for an unknown cause. So the zero of these shifts is unsure by about that much, and those from the blank were mostly more negative than the measured ones. This layer's mean shift is negative from the blank and positive from the stack with no layer, so the calculation doesn't show which way it moves a threshold.", "r2SCAN": {"vacuum_step_hafnia_less_silica_eV": -1.142, "slab_gap_eV": 0.451, "highest_filled_state_shares": {"O": 0.38, "Si": 0.0, "Hf": 0.02, "V": 0.03, "Tc": 0.57}, "lowest_empty_state_shares": {"O": 0.37, "Si": 0.0, "Hf": 0.03, "V": 0.02, "Tc": 0.57}, "threshold_shift_V": -0.275, "largest_force_left_eV_per_angstrom": 0.055, "dopants": {"Tc": {"effective_coordination_number": 4.23, "oxygen_bond_angstrom": 1.805, "share_of_its_oxygens_on_Si": 0.0, "share_of_its_oxygens_on_Hf": 0.67}, "V": {"effective_coordination_number": 4.06, "oxygen_bond_angstrom": 1.731, "share_of_its_oxygens_on_Si": 0.18, "share_of_its_oxygens_on_Hf": 0.59}}, "Si_O_Si_bridges": 44, "oxygens_on_one_Si": 8, "O_O_bonds": 1}, "structure_from_the_learned_potentials": {"cell_angstrom": [10.5, 10.5, 31.0], "elements": "O O O O O O Si O O O O O Si Si O O Si O O Si O O Si Si O O O Si O Si Si O O O O O Si O O O Si O O Si Si Si O Si Si Si Si Si O O Si Si O O O O O Si O O Si O O O O O O O Hf O Hf Hf O Hf Hf Hf O Hf O O O O O O O Hf Hf O Hf Hf O O O O Hf O O O Hf O O O O Hf O O O O O Hf O O O Hf Hf Hf O Hf O O O Hf Hf O O O O O O O O O O Hf Hf O O O Hf O V O O O O O O O O O O V O V O O O O O O O V Tc O V O V O Tc O", "tags": "110111010000111101000011111101010110011010100010111110011111100110000001211121212222122121212111212211212112111221112111122221221122122221211122111111111111111111111111111111", "positions_angstrom": [[9.055, 3.271, 11.741], [2.487, 0.298, 12.732], [5.738, 10.232, 6.506], [4.629, 7.143, 14.374], [2.236, 3.472, 15.158], [4.092, 2.891, 11.015], [6.43, 6.566, 7.734], [0.335, 4.958, 10.964], [1.25, 0.537, 7.619], [0.655, 1.933, 5.499], [3.642, 8.702, 6.944], [6.142, 5.999, 9.256], [5.012, 2.815, 12.36], [5.296, 7.076, 10.185], [10.055, 1.323, 9.291], [4.676, 9.156, 12.793], [0.728, 7.141, 8.135], [4.584, 1.743, 8.606], [9.621, 7.134, 5.589], [8.644, 1.46, 8.474], [10.139, 5.967, 7.893], [3.02, 0.403, 5.826], [3.334, 4.431, 14.487], [8.756, 0.13, 12.715], [6.796, 7.32, 12.946], [7.828, 0.974, 11.699], [6.528, 8.132, 10.566], [0.962, 5.996, 13.739], [0.461, 9.756, 5.394], [5.187, 7.61, 12.937], [0.999, 1.764, 8.656], [2.518, 5.557, 13.638], [2.16, 6.698, 7.483], [0.748, 7.271, 9.779], [6.492, 3.198, 11.836], [4.944, 6.432, 7.02], [1.363, 0.512, 6.003], [7.768, 2.411, 9.512], [8.458, 9.114, 12.303], [7.773, 0.113, 8.248], [3.717, 1.667, 10.037], [8.379, 9.39, 6.077], [6.606, 5.652, 16.323], [7.14, 9.61, 7.134], [4.124, 10.233, 6.884], [3.674, 7.267, 7.655], [4.948, 1.304, 12.983], [10.28, 2.947, 6.484], [0.018, 6.57, 11.065], [7.711, 7.846, 11.692], [1.105, 1.107, 12.974], [7.784, 2.488, 11.149], [0.004, 4.697, 13.502], [0.056, 8.493, 7.54], [9.87, 8.713, 6.087], [4.055, 0.082, 12.38], [2.141, 1.863, 9.745], [0.639, 7.041, 12.522], [4.443, 3.808, 13.484], [8.325, 4.65, 18.206], [10.328, 0.324, 12.383], [9.252, 5.818, 6.537], [8.962, 2.128, 7.022], [4.65, 6.744, 11.641], [0.004, 3.835, 12.11], [9.746, 4.379, 5.893], [3.961, 7.389, 9.25], [6.796, 8.162, 7.798], [7.65, 5.815, 6.942], [4.055, 0.388, 8.377], [0.745, 3.134, 7.799], [4.106, 0.278, 10.776], [5.215, 6.685, 24.076], [3.608, 7.011, 19.966], [0.681, 2.502, 15.93], [6.96, 2.744, 21.504], [5.214, 2.801, 25.549], [5.154, 5.622, 20.307], [3.465, 4.097, 25.18], [8.736, 5.951, 19.748], [1.715, 2.802, 25.552], [6.966, 9.348, 25.177], [10.465, 0.318, 23.791], [6.965, 2.848, 23.595], [2.076, 1.546, 17.244], [5.218, 8.053, 25.547], [5.215, 10.494, 25.601], [8.744, 1.949, 22.034], [3.463, 2.846, 23.594], [10.217, 8.8, 18.331], [3.465, 9.348, 25.177], [8.748, 6.769, 21.953], [6.963, 4.097, 25.179], [10.197, 3.413, 21.515], [5.332, 4.08, 21.566], [1.156, 7.779, 19.676], [3.465, 0.32, 23.788], [10.485, 5.065, 20.158], [8.713, 6.684, 24.077], [10.468, 8.098, 23.591], [2.75, 1.618, 19.911], [6.858, 1.261, 20.049], [10.465, 9.345, 25.178], [0.201, 2.164, 20.085], [3.466, 5.57, 23.79], [8.244, 4.204, 20.933], [3.406, 4.473, 19.983], [1.715, 6.684, 24.075], [9.07, 8.015, 19.895], [0.704, 6.508, 15.278], [4.322, 7.114, 17.335], [8.716, 8.052, 25.548], [8.715, 10.494, 25.606], [3.394, 3.015, 21.432], [1.678, 4.192, 21.751], [3.731, 9.734, 16.878], [10.466, 2.845, 23.597], [7.368, 8.222, 21.465], [0.034, 8.591, 21.452], [1.851, 5.747, 20.314], [8.596, 9.069, 17.22], [5.216, 1.434, 24.077], [3.466, 8.097, 23.593], [1.715, 5.243, 25.602], [5.215, 5.244, 25.604], [2.861, 8.18, 18.297], [1.715, 1.434, 24.079], [8.716, 2.803, 25.552], [1.784, 9.681, 21.646], [1.795, 7.012, 21.953], [8.711, 5.243, 25.605], [6.964, 5.57, 23.79], [1.97, 6.084, 17.999], [6.969, 8.098, 23.592], [1.715, 8.052, 25.546], [6.968, 0.322, 23.789], [1.716, 10.493, 25.605], [3.496, 8.421, 21.489], [10.464, 4.098, 25.181], [5.025, 1.564, 21.762], [5.491, 9.377, 21.377], [4.751, 1.225, 18.457], [8.717, 1.435, 24.08], [10.463, 5.57, 23.791], [6.915, 4.28, 17.411], [9.589, 1.173, 16.785], [8.383, 0.51, 14.264], [3.652, 9.567, 19.668], [1.071, 2.616, 12.303], [0.254, 4.304, 16.958], [4.163, 5.103, 15.725], [7.138, 2.812, 16.568], [4.383, 1.71, 15.726], [5.778, 4.335, 18.667], [6.831, 0.364, 16.399], [5.146, 6.581, 15.97], [9.853, 6.687, 17.87], [0.608, 5.917, 16.959], [6.233, 8.206, 16.093], [1.69, 1.693, 22.055], [8.778, 9.492, 21.887], [8.894, 6.874, 11.109], [6.227, 9.489, 18.749], [9.256, 2.851, 15.044], [5.117, 6.902, 21.971], [8.379, 1.597, 15.715], [3.732, 0.956, 17.053], [1.319, 8.737, 17.22], [1.352, 0.916, 20.511], [0.222, 10.158, 19.768], [6.924, 9.372, 17.107], [0.934, 1.165, 14.563], [5.421, 0.196, 20.003], [6.838, 6.696, 19.947]]}, "structure_after_r2SCAN": {"cell_angstrom": [10.5, 10.5, 31.0], "elements": "O O O O O O Si O O O O O Si Si O O Si O O Si O O Si Si O O O Si O Si Si O O O O O Si O O O Si O O Si Si Si O Si Si Si Si Si O O Si Si O O O O O Si O O Si O O O O O O O Hf O Hf Hf O Hf Hf Hf O Hf O O O O O O O Hf Hf O Hf Hf O O O O Hf O O O Hf O O O O Hf O O O O O Hf O O O Hf Hf Hf O Hf O O O Hf Hf O O O O O O O O O O Hf Hf O O O Hf O V O O O O O O O O O O V O V O O O O O O O V Tc O V O V O Tc O", "tags": "110111010000111101000011111101010110011010100010111110011111100110000001211121212222122121212111212211212112111221112111122221221122122221211122111111111111111111111111111111", "positions_angstrom": [[9.107, 3.289, 11.701], [2.55, 0.324, 12.703], [5.738, 10.232, 6.506], [4.661, 7.167, 14.347], [2.288, 3.456, 15.067], [4.144, 2.888, 10.957], [6.43, 6.566, 7.734], [0.381, 4.974, 10.923], [1.25, 0.537, 7.619], [0.655, 1.933, 5.499], [3.642, 8.702, 6.944], [6.142, 5.999, 9.256], [5.064, 2.838, 12.3], [5.304, 7.085, 10.173], [10.058, 1.321, 9.29], [4.736, 9.186, 12.776], [0.728, 7.141, 8.135], [4.613, 1.753, 8.565], [9.621, 7.134, 5.589], [8.644, 1.46, 8.474], [10.139, 5.967, 7.893], [3.02, 0.403, 5.826], [3.376, 4.437, 14.417], [8.825, 0.135, 12.644], [6.839, 7.347, 12.925], [7.887, 1.002, 11.658], [6.543, 8.138, 10.542], [1.012, 6.005, 13.68], [0.461, 9.756, 5.394], [5.231, 7.64, 12.916], [0.999, 1.764, 8.656], [2.564, 5.572, 13.573], [2.16, 6.698, 7.483], [0.76, 7.296, 9.767], [6.547, 3.236, 11.801], [4.944, 6.432, 7.02], [1.363, 0.512, 6.003], [7.784, 2.443, 9.484], [8.502, 9.127, 12.224], [7.773, 0.113, 8.248], [3.746, 1.658, 9.992], [8.379, 9.39, 6.077], [6.653, 5.624, 16.245], [7.14, 9.61, 7.134], [4.124, 10.233, 6.884], [3.674, 7.267, 7.655], [5.014, 1.33, 12.929], [10.28, 2.947, 6.484], [0.035, 6.577, 11.035], [7.739, 7.853, 11.652], [1.155, 1.115, 12.91], [7.828, 2.516, 11.116], [0.064, 4.696, 13.457], [0.056, 8.493, 7.54], [9.87, 8.713, 6.087], [4.116, 0.106, 12.346], [2.165, 1.855, 9.723], [0.657, 7.055, 12.485], [4.495, 3.839, 13.415], [8.403, 4.636, 18.102], [10.395, 0.322, 12.295], [9.252, 5.818, 6.537], [8.962, 2.128, 7.022], [4.681, 6.762, 11.638], [0.057, 3.845, 12.062], [9.746, 4.379, 5.893], [3.961, 7.389, 9.25], [6.796, 8.162, 7.798], [7.65, 5.815, 6.942], [4.055, 0.388, 8.377], [0.745, 3.134, 7.799], [4.152, 0.282, 10.743], [5.242, 6.688, 23.963], [3.639, 7.021, 19.873], [0.735, 2.496, 15.863], [6.995, 2.769, 21.396], [5.241, 2.804, 25.437], [5.187, 5.634, 20.204], [3.491, 4.1, 25.067], [8.77, 5.949, 19.646], [1.742, 2.804, 25.439], [6.993, 9.351, 25.064], [10.492, 0.321, 23.678], [6.991, 2.85, 23.482], [2.133, 1.524, 17.163], [5.244, 8.056, 25.434], [5.241, 10.496, 25.489], [8.763, 1.943, 21.901], [3.49, 2.849, 23.482], [10.269, 8.796, 18.22], [3.492, 9.35, 25.064], [8.778, 6.77, 21.845], [6.989, 4.1, 25.066], [10.246, 3.405, 21.404], [5.366, 4.09, 21.466], [1.217, 7.807, 19.574], [3.492, 0.322, 23.675], [10.514, 5.085, 20.097], [8.74, 6.686, 23.964], [10.495, 8.1, 23.478], [2.788, 1.619, 19.805], [6.834, 1.28, 19.864], [10.492, 9.348, 25.066], [0.241, 2.202, 19.932], [3.493, 5.572, 23.677], [8.274, 4.207, 20.838], [3.45, 4.474, 19.879], [1.741, 6.686, 23.962], [9.134, 8.005, 19.79], [0.758, 6.53, 15.21], [4.401, 7.095, 17.308], [8.742, 8.055, 25.435], [8.741, 10.497, 25.494], [3.433, 3.016, 21.317], [1.725, 4.202, 21.642], [3.767, 9.714, 16.777], [10.492, 2.848, 23.484], [7.402, 8.211, 21.354], [0.066, 8.593, 21.351], [1.886, 5.742, 20.208], [8.66, 9.068, 17.104], [5.243, 1.437, 23.964], [3.493, 8.099, 23.48], [1.741, 5.246, 25.49], [5.241, 5.246, 25.491], [2.908, 8.179, 18.195], [1.742, 1.436, 23.966], [8.743, 2.805, 25.439], [1.813, 9.699, 21.543], [1.829, 7.025, 21.841], [8.738, 5.246, 25.493], [6.99, 5.572, 23.677], [2.029, 6.089, 17.912], [6.995, 8.1, 23.479], [1.741, 8.054, 25.433], [6.994, 0.324, 23.676], [1.742, 10.495, 25.492], [3.495, 8.426, 21.39], [10.491, 4.1, 25.068], [5.059, 1.565, 21.649], [5.544, 9.406, 21.296], [4.793, 1.266, 18.33], [8.744, 1.437, 23.967], [10.489, 5.572, 23.679], [6.975, 4.262, 17.336], [9.654, 1.172, 16.721], [8.485, 0.501, 14.2], [3.72, 9.592, 19.582], [1.122, 2.625, 12.246], [0.322, 4.304, 16.875], [4.194, 5.104, 15.665], [7.191, 2.781, 16.517], [4.418, 1.696, 15.618], [5.856, 4.303, 18.611], [6.886, 0.35, 16.269], [5.194, 6.564, 15.921], [9.912, 6.684, 17.776], [0.664, 5.92, 16.875], [6.293, 8.177, 16.041], [1.662, 1.716, 21.935], [8.804, 9.494, 21.762], [8.911, 6.861, 11.082], [6.33, 9.467, 18.678], [9.31, 2.86, 14.988], [5.15, 6.917, 21.857], [8.438, 1.589, 15.651], [3.788, 0.933, 16.949], [1.374, 8.722, 17.11], [1.368, 0.934, 20.384], [0.275, 10.181, 19.643], [6.987, 9.371, 17.007], [0.959, 1.165, 14.496], [5.494, 0.173, 19.94], [6.879, 6.698, 19.853]]}, "run_times": ["melt and quench of 2 cells with the learned potential PET-MAD, 64 runs (174 atoms): 2,580 to 5,944 s each on 4 vCPUs (AMD EPYC, Intel Xeon).", "r²SCAN relaxation, 127 runs (174 atoms): 127 to 1,290 s each on 16 vCPUs (AMD EPYC, Intel Xeon).", "HSE06 single point, 4 runs (174 atoms): 1,443 to 2,003 s each on 16 vCPUs (Intel Xeon)."]}